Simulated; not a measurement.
{"formula": "Sr3NiInO6", "space_group": "C2/c", "property": "surface energy and band edges", "of": {"face": "(0 0 1)", "terminations": ["O, with SrIn at 0.31 Å beneath it as cut", "Sr, with O at 0.23 Å beneath it as cut"]}, "method": {"name": "r²SCAN+U (U = 2.4 eV on Ni) on a slab", "program": "dft"}, "notes": ["The cut breaks 22.9 Sr–O (2.48 to 2.70 Å), 4.6 In–O (2.21 to 2.27 Å) and 2.3 Ni–O (2.14 Å) bonds per nm², for the two new faces together.", "The slab's two sides differ, so its energy and stress are their means, and any pair of numbers is in the order of the terminations.", "With a U, the d or f electrons at a face may have several states, and no other was sought.", "The slab is bare and stoichiometric. A learned potential (PET-OMat) chose its cut.", "The remaining notes are on the crystal's structure and ground state.", "In our tests on oxides, the gap in r²SCAN with a U missed measured ones by 0.5 eV on average, and was about as often too wide as too narrow.", "r²SCAN+U can choose the wrong magnetic order, or give one to a crystal that really has none.", "With a U, an order of the d orbitals can distort a crystal far more than it really does."], "caution": "Some of these results are doubtful; see the notes after them.", "structure": {"cell": {"a": 9.063, "b": 9.616, "c": 6.85, "beta": 92.45}, "sites": [["Sr", "4e", 0, 0.1192, 0.25], ["Sr", "8f", 0.1864, 0.4333, 0.3794], ["Ni", "4c", 0.25, 0.25, 0], ["In", "4e", 0, 0.7446, 0.25], ["O", "8f", 0.0696, 0.3469, 0.0452], ["O", "8f", 0.1258, 0.0929, 0.9135], ["O", "8f", 0.2221, 0.3214, 0.7048]], "relaxed_in": "r²SCAN+U (U = 2.4 eV on Ni)", "starting_structure": "a calculated one from the Materials Project", "slab": {"atoms": 264, "thickness_A": 20.5, "surface_cell": {"a": 9.06, "b": 19.23, "gamma": 90.0}}}, "values": {"mean_surface_energy_J_per_m2": null, "ionisation_energy_eV": null, "electron_affinity_eV": null}, "ground_state": {"method": "r²SCAN+U", "program": "dft", "energy_above_hull_meV_per_atom": 0, "magnetic_order": "ferromagnetic", "kind_of_order_is_decided_in_this_method": false}, "notes_on_the_results": {"notes": ["As cut, the slab has an electric field inside, from a polar cut or from charge that passes between its sides, and it wasn't relaxed. Another termination of this face needn't have one. Such a field tilts a slab's levels, and makes its energy depend on its thickness. So its figures are unreliable, and none is given as a value.", "The remaining notes are on the crystal's structure and ground state.", "The crystal's relaxation began in space group R-3c with 22 atoms in the primitive cell, and didn't keep that symmetry.", "The magnetic order is undecided, since the lowest states are too close to rank with confidence.", "The gap depends on the order: in r²SCAN+U and on the same k-points, another state, with opposed spins and no net moment, has a gap that is 0.09 eV wider."], "on_the_method": {"known_error": "None applies, since it gives no value."}}, "run_times": {"this_property": ["The learned potential PET-OMat, first guess at the structure, which DFT may not use (88 atoms): 11 s on 4 vCPUs (AMD EPYC).", "The learned potential PET-OMat, screening and relaxations of candidate slabs, 6 runs: from 8 s (at most 96 atoms) to 8.4 min (at most 200 atoms, 5 faces) on 16 vCPUs, summing to 16 min.", "r²SCAN+U relaxation in a fixed cell, 5 runs (spin-polarised): from 8.2 min (88 atoms, 12 k-points, cell with vacuum, 6 steps) to 22 min (176 atoms, 4 k-points, cell with vacuum, 10 steps) on 16 vCPUs, summing to 60 min.", "r²SCAN+U relaxation in a fixed cell, 3 runs (spin-polarised, cell with vacuum, 6 steps): from 11 min (176 atoms, 12 k-points) to 20 min (264 atoms, 6 k-points) on 32 vCPUs (AMD EPYC), summing to 45 min.", "r²SCAN+U single point, 10 runs (spin-polarised): from 1.8 min (88 atoms, 6 k-points, cell with vacuum) to 20 min (176 atoms, 20 k-points, cell with vacuum) on 16 vCPUs (AMD EPYC), summing to 83 min.", "r²SCAN+U single point, 7 runs (264 atoms, spin-polarised, cell with vacuum): from 19 min (8 k-points) to 98 min (24 k-points) on 32 vCPUs, summing to 6.3 h.", "r²SCAN+U single point with band energies, 2 runs (spin-polarised): 15 s (22 atoms, 75 k-points, bands at 1 k-point) and 30 min (176 atoms, 20 k-points, bands at 17 k-points, cell with vacuum) on 16 vCPUs (AMD EPYC).", "r²SCAN+U single point with band energies (22 atoms, 30 k-points, bands at 1 k-point, spin-polarised): 28 s on 4 vCPUs (AMD EPYC).", "r²SCAN+U single point with band energies (264 atoms, 8 k-points, bands at 10 k-points, spin-polarised, cell with vacuum): 25 min on 32 vCPUs (AMD EPYC).", "HSE06 single point with band energies (22 atoms, 30 k-points, bands at 2 k-points, spin-polarised): 64 s on 16 vCPUs (AMD EPYC).", "HSE06 single point, unfinished (88 atoms, 6 k-points, spin-polarised, cell with vacuum): 20 h on 32 vCPUs (AMD EPYC).", "Together these used 930 vCPU-hours.", "These runs were for 6 cuts of its faces together."]}}